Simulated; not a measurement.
{"formula": "Ba2SrPd4Sn3", "space_group": "P-4m2", "property": "Mössbauer parameters", "of": {"nucleus": "119Sn"}, "method": {"name": "r²SCAN", "program": "dft", "known_error": "In our tests its isomer shifts missed 27 measured ones by 0.12 mm/s on average, and its splittings were typically a quarter off, and too large for tin(II)."}, "notes": ["The parameters are for atoms at rest. Velocities are for the γ ray of 23.87 keV. The splitting has the sign of eQVzz, for the excited level's tabulated quadrupole moment Q of −132 mb (Stone, IAEA, INDC(NDS)-0833, 2021). A site's number counts its element's sites in the structure's order.", "The isomer shift is against CaSnO₃ or SnO₂, from the density at the nucleus by a straight line that is fitted to the measured shifts of 27 sites. How well it ranks similar crystals hasn't been tested.", "Spin–orbit coupling is left out, which can move the gradients at and beside Sn. In our tests it moved some heavy elements' by next to nothing, and Bi's in Bi₂Se₃ by over half."], "structure": {"cell": {"a": 4.809, "c": 11.219}, "sites": [["Ba", "2g", 0, 0.5, 0.2685], ["Sr", "1a", 0, 0, 0], ["Pd", "1c", 0.5, 0.5, 0.5], ["Pd", "1d", 0, 0, 0.5], ["Pd", "2g", 0, 0.5, 0.851], ["Sn", "1b", 0.5, 0.5, 0], ["Sn", "2g", 0, 0.5, 0.6114]], "relaxed_in": "r²SCAN", "starting_structure": "a calculated one from the Alexandria database"}, "values": {"sites": {"Sn1": {"isomer_shift_mm_per_s": 1.88, "quadrupole_splitting_mm_per_s": -0.27, "Vzz_1e21_V_per_m2": 3.3, "asymmetry": 0, "Vzz_axis": "along c"}, "Sn2": {"isomer_shift_mm_per_s": 1.86, "quadrupole_splitting_mm_per_s": 0.21, "Vzz_1e21_V_per_m2": -2.46, "asymmetry": 0.46, "Vzz_axis": "along c (towards a neighbouring Pd)"}}, "mean_isomer_shift_mm_per_s": 1.86}, "ground_state": {"method": "r²SCAN", "program": "dft", "energy_above_hull_meV_per_atom": 62, "magnetic_order": "none"}, "notes_on_the_results": {"notes": ["By Löwdin's projections, Sn1's valence shell holds 1.34 s and 2.94 p electrons, of which the p orbital along the axis of Vzz holds 0.96 electrons, and the two across it 0.99 each on average; Sn2's valence shell holds 1.39 s and 2.78 p electrons, of which the p orbital along the axis of Vzz holds 0.94 electrons, and the two across it 0.92 each on average. These counts move charge from anions to cations, so they compare only between sites with like neighbours, and to about 0.03 electron. In our tests an imbalance of under 0.2 electron followed the gradient poorly. In a few test crystals an s electron was worth about +3.6 mm/s of shift, and a p electron −0.4."]}, "run_times": {"this_property": ["r²SCAN single point with electric field gradients, 2 runs (10 atoms): 22 s (1,440 k-points) and 22 s (726 k-points) on 16 vCPUs (AMD EPYC).", "r²SCAN single point (10 atoms, 384 k-points): 49 s on 4 vCPUs (AMD EPYC).", "Together these used 15 vCPU-minutes."]}}